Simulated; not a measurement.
{"formula": "SrNiSn2", "space_group": "Cmcm", "property": "Mössbauer parameters", "of": {"nucleus": "119Sn"}, "method": {"name": "r²SCAN", "program": "dft", "known_error": "In our tests its isomer shifts missed 27 measured ones by 0.12 mm/s on average, and its splittings were typically a quarter off, and too large for tin(II)."}, "notes": ["The parameters are for atoms at rest. Velocities are for the γ ray of 23.87 keV. The splitting has the sign of eQVzz, for the excited level's tabulated quadrupole moment Q of −132 mb (Stone, IAEA, INDC(NDS)-0833, 2021). A site's number counts its element's sites in the structure's order.", "The isomer shift is against CaSnO₃ or SnO₂, from the density at the nucleus by a straight line that is fitted to the measured shifts of 27 sites. How well it ranks similar crystals hasn't been tested.", "Spin–orbit coupling is left out, which can move the gradients at and beside Sn. In our tests it moved some heavy elements' by next to nothing, and Bi's in Bi₂Se₃ by over half."], "structure": {"cell": {"a": 4.618, "b": 18.568, "c": 4.544}, "sites": [["Sr", "4c", 0, 0.1092, 0.25], ["Ni", "4c", 0, 0.3175, 0.25], ["Sn", "4c", 0, 0.4528, 0.25], ["Sn", "4c", 0, 0.7485, 0.25]], "relaxed_in": "r²SCAN", "starting_structure": "a calculated one from the Materials Project"}, "values": {"sites": {"Sn1": {"isomer_shift_mm_per_s": 2.01, "quadrupole_splitting_mm_per_s": -0.68, "Vzz_1e21_V_per_m2": 8.14, "asymmetry": 0.1, "Vzz_axis": "along c"}, "Sn2": {"isomer_shift_mm_per_s": 1.81, "quadrupole_splitting_mm_per_s": 0.98, "Vzz_1e21_V_per_m2": -11.4, "asymmetry": 0.44, "Vzz_axis": "along b"}}, "mean_isomer_shift_mm_per_s": 1.91}, "ground_state": {"method": "r²SCAN", "program": "dft", "energy_above_hull_meV_per_atom": 0, "magnetic_order": "none"}, "notes_on_the_results": {"notes": ["By Löwdin's projections, Sn1's valence shell holds 1.35 s and 2.86 p electrons, of which the p orbital along the axis of Vzz holds 0.86 electrons, and the two across it 1.00 each on average; Sn2's valence shell holds 1.39 s and 2.86 p electrons, of which the p orbital along the axis of Vzz holds 1.09 electrons, and the two across it 0.89 each on average. These counts move charge from anions to cations, so they compare only between sites with like neighbours, and to about 0.03 electron. In our tests an imbalance of under 0.2 electron followed the gradient poorly. In a few test crystals an s electron was worth about +3.6 mm/s of shift, and a p electron −0.4."]}, "run_times": {"this_property": ["r²SCAN single point with electric field gradients, 2 runs (8 atoms): 14 s (1,944 k-points) and 17 s (1,008 k-points) on 16 vCPUs (AMD EPYC).", "r²SCAN single point (8 atoms, 448 k-points): 38 s on 4 vCPUs (AMD EPYC).", "Together these used 11 vCPU-minutes."]}}